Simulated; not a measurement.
{"formula": "Bi12TiO20", "space_group": "I23", "property": "the band gap in LAK, TASK, mTASK or HLE17, semilocal stand-ins for a hybrid", "method": {"name": "a meta-GGA made for gaps, starting from the crystal as relaxed in r²SCAN", "program": "VASP 6.6.1", "settings": {"functional": "TASK"}, "run_in": "TASK", "in_general": "Each meta-GGA is self-consistent on the ground state's structure and magnetic order, without spin–orbit coupling. Against measured gaps, our mean signed errors for s–p semiconductors and for insulators over 4.5 eV were: TASK +0.1 and −0.5 eV, mTASK +0.4 and +0.5, LAK −0.2 and −2.4, HLE17 −0.3 and −1.7, and r²SCAN −0.6 and −2.5. All were low for oxides with empty d shells, and TASK averaged −0.7 in oxides and fluorides. VASP gives the levels, and our own scripts find the band edges. Any check in GPAW calls Libxc through a wrapper of our own for LAK and HLE17, and makes some of its PAW files afresh.", "caveats": ["With Tl, Pb or Bi, TASK's gaps lay 0.9 eV over the measured ones on average in our 15 tests, partly for want of spin–orbit coupling."]}, "notes": ["With Tl, Pb or Bi, TASK's gaps lay 0.9 eV over the measured ones on average in our 15 tests, partly for want of spin–orbit coupling."], "structure": {"cell": {"a": 10.217}, "sites": [["Bi", "24f", 0.0159, 0.1769, 0.3189], ["Ti", "2a", 0, 0, 0], ["O", "8c", 0.1932, 0.1932, 0.1932], ["O", "8c", 0.3967, 0.3967, 0.3967], ["O", "24f", 0.0125, 0.3667, 0.7478]], "relaxed_in": "r²SCAN", "starting_structure": "a calculated one from the Materials Project"}, "values": {"band_gap_in_TASK_in_eV": 3.76, "excess_of_the_least_direct_gap_over_the_band_gap_in_TASK_in_eV": 0.38}, "notes_on_the_results": {"notes": ["Band gap in TASK, by VASP, on the structure that r²SCAN gave: 3.76 eV, indirect, from Γ to H. The least direct gap is 4.15 eV, at a point near k = (0.6, 0.07, 0). Here k is in the reciprocal axes of the conventional cell.", "Band gap in r²SCAN itself, by our DFT code in the ground state: 2.86 eV, indirect, from Γ to H."]}, "run_times": {"this_calculation": ["VASP, TASK ground state and band-edge search (33 atoms, 3×3×3 k-mesh): 43 min on 16 vCPUs (AMD EPYC)."]}}